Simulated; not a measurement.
{"formula": "C4H9N", "space_group": "P2_1/c", "property": "spin–orbit splittings at the band edges", "method": {"name": "r²SCAN with spin–orbit coupling", "program": "dft", "known_error": "In our tests on 11 semiconductors with no atom heavier than tellurium, r²SCAN's split-off energies were typically 5% under the measured ones (in Carrier and Wei, arXiv:cond-mat/0403409), while its gaps are usually too narrow, and its spin splittings have had only one test against measurement (Sakano et al., arXiv:1205.3005)."}, "notes": ["The bands, and so the gap, were made self-consistent with spin–orbit coupling, with no atom moved.", "The crystal has an inversion, which with time reversal keeps every level twofold, so no band's spins are split.", "The remaining notes are on the crystal's structure and ground state.", "In a crystal of molecules, the gap in r²SCAN+rVV10 was typically 35 to 45% narrower than by G₀W₀ in our tests."], "structure": {"cell": {"a": 8.429, "b": 5.148, "c": 10.277, "beta": 111.3}, "sites": [["C", "4e", 0.1484, 0.1973, 0.1984], ["C", "4e", 0.1731, 0.2383, 0.5601], ["C", "4e", 0.2693, 0.5336, 0.759], ["C", "4e", 0.3068, 0.0627, 0.0532], ["H", "4e", 0.0165, 0.1502, 0.1832], ["H", "4e", 0.0547, 0.251, 0.4694], ["H", "4e", 0.1857, 0.1379, 0.7698], ["H", "4e", 0.2001, 0.7175, 0.7285], ["H", "4e", 0.2217, 0.0407, 0.563], ["H", "4e", 0.2434, 0.6065, 0.4914], ["H", "4e", 0.3276, 0.5309, 0.8729], ["H", "4e", 0.3944, 0.1407, 0.0066], ["H", "4e", 0.4803, 0.13, 0.2454], ["N", "4e", 0.4009, 0.5214, 0.6971]], "relaxed_in": "r²SCAN+rVV10", "starting_structure": "a measured one from the Crystallography Open Database"}, "values": {"r²SCAN_gap_without_the_coupling_eV": 4.58, "r²SCAN_gap_with_the_coupling_eV": 4.58, "valence_top_at": "Γ", "conduction_bottom_at": "Γ", "valence_spin_splitting_meV": 0, "valence_spin_splitting_coefficient_α_eV_Å": 0, "conduction_spin_splitting_meV": 0, "conduction_spin_splitting_coefficient_α_eV_Å": 0}, "ground_state": {"method": "r²SCAN+rVV10", "program": "dft", "energy_above_hull_meV_per_atom": 102, "magnetic_order": "none"}, "notes_on_the_results": {"notes": ["Without the coupling, neither edge is a threefold level that lies clear of the other bands, so no split-off energy is given.", "The remaining notes are on the crystal's structure and ground state.", "Its volume ends 8% smaller than in the measured structure from which it began. The calculation leaves out thermal and zero-point expansion."]}, "run_times": {"this_property": ["r²SCAN single point, 2 runs (56 atoms): 4 s (32 k-points) and 8 s (96 k-points) on 16 vCPUs (AMD EPYC).", "r²SCAN single point with band energies, 3 runs (56 atoms, 32 k-points): from 6 s (bands at 15 k-points) to 11 s (bands at 10 k-points) on 16 vCPUs (AMD EPYC), summing to 26 s.", "r²SCAN+SOC single point with band energies (56 atoms, 32 k-points, with a search for the band edges over many further k-points): 13 s on 16 vCPUs (AMD EPYC).", "Together these used 14 vCPU-minutes."]}}